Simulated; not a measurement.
{"formula": "SrO", "space_group": "P6_3/mmc", "property": "orbital make-up of the electronic states", "method": {"name": "r²SCAN, with Löwdin's projections of the states", "program": "our DFT code", "known_error": "In our tests on 61 crystals, our DFT code and VASP agreed within 0.05 eV on a centre and 1 point on a share nine times in ten, but another choice of orbitals often changes a share by 10 to 60% of itself, and typically moves a centre by 0.1 eV, or by 0.3 for an early metal's d and 0.7 for a metal's p."}, "notes": ["Our DFT code projects the states on free atoms' orbitals, made orthogonal by Löwdin's method, and our own script averages over energy, so counts and shares are approximate.", "A shell's centre is the mean energy of the middle 80% of its filled states, over all its element's atoms, and its marks are the means around their 10% and 90% points. Its count includes its share of the bonds, so a formally empty shell has one too.", "What a shell has below the lowest energy that is counted, as in the 2s bands of N, O and F, is left out, so its count can be short.", "Energies are from the valence-band top, and states are counted down to −12 eV. A shell may have gaps between its marks, so its centre is a mean and needn't be a level. Weight in a distant band can pull a mark far out, and the centre too.", "The shares of the highest filled and the lowest empty state are means over any states that are degenerate with them. Those within 0.3 eV can differ, since a flatter band nearby can outweigh that state.", "The rest of the states lies in shells that aren't named, such as most elements' outer s, or in no orbital, as between the atoms. Most metals' empty p shells aren't projected on, so their neighbours' counts and shares take in part of that weight.", "The empty d shell of Sr is projected on for the shares, and not for the counts.", "The d shell of Sr is wide enough to take in part of the neighbours' states, so its weight in the filled states can be too high.", "The remaining notes are on the crystal's structure and ground state.", "The gap in r²SCAN is typically 20 to 30% too narrow, by our tests."], "values": {"filled_shells": {"O 2p": {"electrons_per_atom": 5.4, "centre_eV": -0.92, "lower_mark_eV": -1.6, "upper_mark_eV": -0.4}}, "shares_within_0.3_eV_of_the_valence_band_top_percent": {"O 2p": 93, "Sr 4d": 4, "the rest": 3}, "shares_within_0.3_eV_of_the_conduction_band_bottom_percent": {"Sr 4d": 95, "O 2p": 2, "the rest": 3}, "shares_of_the_highest_filled_state_percent": {"O 2p": 97, "the rest": 3}, "shares_of_the_lowest_empty_state_percent": {"Sr 4d": 97, "the rest": 3}}, "structure": {"cell": {"a": 3.609, "c": 48.526}, "sites": [["Sr", "2a", 0, 0, 0], ["Sr", "2c", "1/3", "2/3", 0.25], ["Sr", "4e", 0, 0, 0.1254], ["Sr", "4f", "1/3", "2/3", 0.0627], ["Sr", "4f", "1/3", "2/3", 0.6873], ["O", "4e", 0, 0, 0.2181], ["O", "4f", "1/3", "2/3", 0.1564], ["O", "4f", "1/3", "2/3", 0.5309], ["O", "4f", "1/3", "2/3", 0.5946]], "relaxed_in": "r²SCAN", "starting_structure": "a guess, made by putting other elements into another crystal's structure, and relaxing or resizing it with learned potentials"}, "ground_state": {"method": "r²SCAN", "program": "our DFT code", "energy_above_hull_meV_per_atom": 37, "magnetic_order": "none"}, "notes_on_the_results": {"notes": ["The remaining notes are on the crystal's structure and ground state.", "The crystal's relaxation began in space group Cmcm with 32 atoms in the primitive cell, and ended within 0.03 Å of the higher symmetry of space group P6_3/mmc.", "The crystal lies 37 meV per atom above another structure of this formula, a measured one (COD 7200689) in space group Fm-3m."]}, "run_times": {"this_property": ["Our DFT code, r²SCAN single point with density of states, 2 runs (32 atoms, 192 k-points, 972-point k-mesh for the density of states): 2.4 to 2.5 min each on 16 vCPUs (AMD EPYC).", "Of these, the runs added for the analysis of the shells (methods run: r²SCAN) used 38 vCPU-minutes.", "Of these, the runs added for the analysis of the band edges (methods run: r²SCAN) used 40 vCPU-minutes.", "A calculation may also rest on runs that weren't added for it."]}}